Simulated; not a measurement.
{"material": "GaN with Nd on 4.17% of the cation sites, stress-free", "series": ["GaN with 2 X on cation sites, in a cell of 48 formula units, stress-free: the element X changes", "GaN with n Nd on cation sites, in a cell of 48 formula units, stress-free: the number n changes"], "method": "Plane-wave PAW DFT in our DFT code, with static nuclei, in a neutral periodic cell of 48 formula units, Ga46Nd2N48. Structures were searched with the learned potential PET-MAD, which also proposed the steps, and relaxed on r²SCAN+rVV10's forces at the k-point (¼, ¼, ¼). Values in r²SCAN, PBEsol and LDA are each relaxed again in that functional, on its own lattice, and HSE06's are single points on the r²SCAN+rVV10 structures. Energies, gaps and charges are taken on four k-points that include Γ, after a search for lower electronic states, which also tries spin in the main method, and in the others if the gap is narrow. A gap is between the last filled and the first empty level there, a defect's included. The smooth cutoff is centred at 570 eV, or 510 eV in HSE06. The cell's size and c/a are free, and it keeps its hexagonal or cubic shape. The cations are in one fixed quasi-random arrangement. The 4f shell of Nd is held in the core. Coordinations are Hoppe's effective ones, with their weighted bond lengths. The layered structure is the wurtzite's own cell, relaxed with each column's mean buckling held at zero, so it needn't be a minimum. Rock salt and zinc blende have a quasi-random arrangement of their own. Two cells' levels are lined up by the mean electrostatic potential at their N atoms. There is no vibrational, surface or interface energy.", "known_errors": ["The checks against measurements give mean differences, for r²SCAN+rVV10 unless another method is named. Our marks were set beforehand. A value's is in brackets, and changes between compositions or stresses have to be within 50% of their size, with 80% going the right way.", "The lattice constant a, against AlScN and GaScN films: 0.8% off on 13 values (mark 1%); the changes are 31% off; 9 of 9 go the right way. This met our marks.", "The ratio c/a, against AlScN, AlBN, GaScN and ZnMgO films: 0.9% off on 20 values (mark 1.5%); the changes are 33% off; 12 of 12 go the right way. This met our marks.", "The HSE06 gap, against AlScN, AlBN, AlYN and ZnMgO films: 12% off on 13 values (mark 10%); the changes are 39% off; 7 of 8 go the right way. This missed our marks.", "The dopant's share past which rock salt is lower than wurtzite, against where it first appears in films: 33% off on 4 values (mark 25%). This missed our marks. It's 49% against 35 to 40% in AlScN, 37% against 58% in ZnMgO, and 19% against 30% in AlCrN.", "Other dopants weren't checked, nor the effects of vacancies or strain.", "VASP's r²SCAN+rVV10 differs by 1% on 7 energies (of 339 meV per formula unit on average).", "In undoped crystals, on 33 energies (of 350 meV per formula unit on average), the differences from the RPA are 3% for r²SCAN+rVV10, 5% for r²SCAN, 9% for PBEsol, 6% for LDA and 4% for HSE06.", "A doped cell's stress-free phases are searched twice, the second time harder. So a lower form may remain.", "Another quasi-random arrangement of the dopants changed 36 energies between phases by 5% on average, and 27 meV per formula unit at most."], "energy_over_the_wurtzite_phase_meV_per_formula_unit": {"layered hexagonal (held flat)": {"r²SCAN+rVV10": 464.8, "r²SCAN": 469.8, "PBEsol": 438.8, "LDA": 456.8, "HSE06": 464.3, "methods_agree_on_the_sign": "yes"}, "rock salt": {"r²SCAN+rVV10": 847.3, "r²SCAN": 901.7, "PBEsol": 802.6, "LDA": 822.8, "HSE06": 910.5, "methods_agree_on_the_sign": "yes"}, "zinc blende": {"r²SCAN+rVV10": 19.8, "r²SCAN": 20.1, "PBEsol": 17.4, "LDA": 16.7, "HSE06": 25.1, "methods_agree_on_the_sign": "yes"}}, "lowest_of_these": {"r²SCAN+rVV10": "wurtzite", "r²SCAN": "wurtzite", "PBEsol": "wurtzite", "LDA": "wurtzite", "HSE06": "wurtzite"}, "changes": {"from": "GaN, stress-free", "the layered hexagonal (held flat) phase's energy over the wurtzite phase's, in meV per formula unit": {"r²SCAN+rVV10": -25.4, "r²SCAN": -25.6, "PBEsol": -29.3, "LDA": -30.2, "HSE06": -25.4, "methods_agree_on_the_sign": "yes"}, "the rock salt phase's energy over the wurtzite phase's, in meV per formula unit": {"r²SCAN+rVV10": -44.0, "r²SCAN": -45.4, "PBEsol": -57.9, "LDA": -57.8, "HSE06": -44.6, "methods_agree_on_the_sign": "yes"}, "the zinc blende phase's energy over the wurtzite phase's, in meV per formula unit": {"r²SCAN+rVV10": 6.1, "r²SCAN": 6.1, "PBEsol": 5.8, "LDA": 5.9, "HSE06": 6.2, "methods_agree_on_the_sign": "yes"}, "the wurtzite phase's gap, in eV": {"r²SCAN+rVV10": -0.03, "r²SCAN": -0.03, "PBEsol": -0.02, "LDA": -0.03, "HSE06": -0.05, "methods_agree_on_the_sign": "too close to tell"}, "the wurtzite phase's last filled and first empty levels, in eV": {"HSE06": [-0.13, -0.19]}}, "phases": {"wurtzite": {"search": "PET-MAD relaxed 51 starts, of which 51 kept this phase, and r²SCAN+rVV10 refined 2.", "r²SCAN+rVV10": {"a_A": 3.207, "c_A": 5.212, "c_over_a": 1.625, "mean_u": 0.3773, "least_and_most_buckling_of_a_column_A": [0.46, 0.68], "volume_per_cation_site_A3": 23.22, "by_element": {"Ga": {"coordination": 4.0, "bond_A": 1.949, "bader_charge_e": 1.66}, "Nd": {"coordination": 4.0, "bond_A": 2.27, "bader_charge_e": 1.89}, "N": {"coordination": 3.9, "bond_A": 1.952, "bader_charge_e": -1.67}}}, "r²SCAN": {"a_A": 3.215, "c_A": 5.223}, "PBEsol": {"a_A": 3.212, "c_A": 5.221}, "LDA": {"a_A": 3.182, "c_A": 5.175}, "gap_eV": {"r²SCAN+rVV10": 2.34, "r²SCAN": 2.33, "PBEsol": 1.87, "LDA": 2.1, "HSE06": 3.21}}, "layered hexagonal (held flat)": {"r²SCAN+rVV10": {"a_A": 3.337, "c_A": 4.739, "c_over_a": 1.42, "mean_u": 0.5, "least_and_most_buckling_of_a_column_A": [0.0, 0.0], "volume_per_cation_site_A3": 22.85, "by_element": {"Ga": {"coordination": 3.5, "bond_A": 1.943, "bader_charge_e": 1.69}, "Nd": {"coordination": 4.4, "bond_A": 2.278, "bader_charge_e": 1.88}, "N": {"coordination": 3.4, "bond_A": 1.945, "bader_charge_e": -1.7}}}, "r²SCAN": {"a_A": 3.337, "c_A": 4.789}, "PBEsol": {"a_A": 3.344, "c_A": 4.742}, "LDA": {"a_A": 3.316, "c_A": 4.691}, "gap_eV": {"r²SCAN+rVV10": 1.76, "r²SCAN": 1.74, "PBEsol": 1.29, "LDA": 1.55, "HSE06": 2.57}, "last_filled_and_first_empty_levels'_shifts_from_the_wurtzite_phase_eV": {"HSE06": [0.57, -0.07]}}, "rock salt": {"search": "PET-MAD relaxed 59 starts, of which 27 kept this phase, and r²SCAN+rVV10 refined 3.", "r²SCAN+rVV10": {"a_A": 4.265, "volume_per_cation_site_A3": 19.39, "by_element": {"Ga": {"coordination": 5.8, "bond_A": 2.114, "bader_charge_e": 1.73}, "Nd": {"coordination": 6.0, "bond_A": 2.338, "bader_charge_e": 1.94}, "N": {"coordination": 5.8, "bond_A": 2.119, "bader_charge_e": -1.74}}}, "r²SCAN": {"a_A": 4.277}, "PBEsol": {"a_A": 4.276}, "LDA": {"a_A": 4.237}, "gap_eV": {"r²SCAN+rVV10": 1.0, "r²SCAN": 1.16, "PBEsol": 0.7, "LDA": 0.66, "HSE06": 1.72}, "last_filled_and_first_empty_levels'_shifts_from_the_wurtzite_phase_eV": {"HSE06": [0.29, -1.2]}}, "zinc blende": {"search": "PET-MAD relaxed 51 starts, of which 51 kept this phase, and r²SCAN+rVV10 refined 2.", "r²SCAN+rVV10": {"a_A": 4.529, "volume_per_cation_site_A3": 23.22, "by_element": {"Ga": {"coordination": 4.0, "bond_A": 1.95, "bader_charge_e": 1.65}, "Nd": {"coordination": 4.0, "bond_A": 2.265, "bader_charge_e": 1.88}, "N": {"coordination": 3.9, "bond_A": 1.953, "bader_charge_e": -1.65}}}, "r²SCAN": {"a_A": 4.539}, "PBEsol": {"a_A": 4.536}, "LDA": {"a_A": 4.495}, "gap_eV": {"r²SCAN+rVV10": 2.18, "r²SCAN": 2.17, "PBEsol": 1.72, "LDA": 1.94, "HSE06": 3.04}, "last_filled_and_first_empty_levels'_shifts_from_the_wurtzite_phase_eV": {"HSE06": [0.0, -0.17]}}}, "r²SCAN+rVV10_structure_of_the_wurtzite_phase": {"cell_A": [[9.622, 0.0, 0.0], [0.0, 11.11, 0.0], [0.0, 0.0, 10.424]], "fractional_positions": {"Ga": "0.9996 0.0018 0.0000; 0.1646 0.2525 0.9995; 0.0030 0.1678 0.2504; 0.1654 0.4197 0.2499; 0.9970 0.9986 0.4997; 0.1647 0.2585 0.4997; 0.0009 0.1666 0.7489; 0.1664 0.4178 0.7497; 0.9994 0.4998 0.9999; 0.1662 0.7472 0.0006; 0.0026 0.6674 0.2497; 0.1607 0.9130 0.2441; 0.9963 0.4993 0.4999; 0.1610 0.7445 0.4989; 0.0011 0.6654 0.7505; 0.1647 0.9149 0.7572; 0.3322 0.0011 0.0021; 0.5010 0.2503 0.0000; 0.3299 0.1744 0.2451; 0.4991 0.4107 0.2491; 0.5019 0.2572 0.4990; 0.3324 0.1690 0.7567; 0.4980 0.4156 0.7506; 0.3331 0.4998 0.0000; 0.4944 0.7509 0.9940; 0.3285 0.6678 0.2498; 0.5000 0.9188 0.2423; 0.3338 0.5008 0.4986; 0.5038 0.7451 0.5083; 0.3313 0.6656 0.7492; 0.5014 0.9179 0.7576; 0.6687 0.0015 0.9998; 0.8342 0.2484 0.9999; 0.6666 0.1658 0.2493; 0.8347 0.4090 0.2488; 0.6714 0.9972 0.4980; 0.8335 0.2472 0.4996; 0.6662 0.1666 0.7487; 0.8354 0.4139 0.7511; 0.6672 0.4938 0.9952; 0.8388 0.7537 0.9951; 0.8393 0.9226 0.2494; 0.6705 0.4958 0.5092; 0.8362 0.7515 0.5081; 0.6678 0.6658 0.7520; 0.8338 0.9190 0.7500", "Nd": "0.3353 0.0009 0.4946; 0.6659 0.6676 0.2504", "N": "0.0023 0.0055 0.1862; 0.1634 0.2553 0.1861; 0.0025 0.1663 0.4392; 0.1638 0.4230 0.4377; 0.0019 0.0000 0.6883; 0.1671 0.2510 0.6884; 0.0008 0.1670 0.9365; 0.1662 0.4180 0.9378; 0.9972 0.5005 0.1884; 0.1657 0.7468 0.1868; 0.9947 0.6630 0.4384; 0.1432 0.9027 0.4281; 0.9992 0.4994 0.6879; 0.1662 0.7501 0.6876; 0.0011 0.6649 0.9366; 0.1651 0.9148 0.9446; 0.3292 0.0043 0.1953; 0.5002 0.2465 0.1864; 0.3326 0.1953 0.4285; 0.5038 0.4223 0.4380; 0.3322 0.0004 0.7136; 0.4989 0.2493 0.6879; 0.3321 0.1689 0.9438; 0.4972 0.4155 0.9369; 0.3346 0.5001 0.1891; 0.4739 0.7610 0.1752; 0.3343 0.6679 0.4394; 0.5267 0.8990 0.4256; 0.3333 0.4997 0.6867; 0.4987 0.7513 0.6957; 0.3305 0.6646 0.9352; 0.5014 0.9192 0.9430; 0.6693 0.0004 0.1867; 0.8357 0.2444 0.1881; 0.6647 0.1654 0.4383; 0.8329 0.4128 0.4383; 0.6655 0.9998 0.6871; 0.8336 0.2483 0.6873; 0.6668 0.1674 0.9370; 0.8361 0.4140 0.9374; 0.6673 0.4746 0.1784; 0.8572 0.7645 0.1785; 0.6717 0.6620 0.4693; 0.8347 0.9160 0.4384; 0.6673 0.4965 0.6963; 0.8356 0.7516 0.6952; 0.6674 0.6661 0.9442; 0.8339 0.9200 0.9360"}}, "run_times": ["one phase's search with PET-MAD, and its r²SCAN+rVV10 relaxations in our DFT code, 6 runs (96 atoms): 146 to 695 s each on 8 vCPUs (AMD EPYC, AMD EPYC 9755, Intel Xeon).", "one route's r²SCAN+rVV10 relaxations and elastic bands in our DFT code, with starts and steps from PET-MAD (96 atoms): 738 s on 8 vCPUs (Intel Xeon).", "r²SCAN+rVV10 single points in our DFT code, with a search for lower electronic states and Bader charges (96 atoms): 1,048 s on 8 vCPUs (Intel Xeon).", "the phases, bands and saddle relaxed again in r²SCAN, in our DFT code, with steps from PET-MAD (96 atoms): 709 s on 8 vCPUs (Intel Xeon).", "r²SCAN single points in our DFT code, with a search for lower electronic states (96 atoms): 479 s on 8 vCPUs (Intel Xeon).", "the phases, bands and saddle relaxed again in PBEsol, in our DFT code, with steps from PET-MAD (96 atoms): 406 s on 8 vCPUs (Intel Xeon).", "PBEsol single points in our DFT code, with a search for lower electronic states (96 atoms): 662 s on 8 vCPUs (Intel Xeon).", "the phases, bands and saddle relaxed again in LDA, in our DFT code, with steps from PET-MAD (96 atoms): 868 s on 8 vCPUs (Intel Xeon).", "LDA single points in our DFT code, with a search for lower electronic states (96 atoms): 241 s on 8 vCPUs (AMD EPYC).", "HSE06 single points in our DFT code, with a search for lower electronic states (96 atoms): 2,851 s on 16 vCPUs (Intel Xeon)."]}